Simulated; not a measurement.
{"formula": "YPdZnIn", "space_group": "F-43m", "property": "Bader charges", "method": {"name": "r²SCAN, with Bader's analysis of the density", "program": "our DFT code", "known_error": "In our tests on over 100 crystals, our DFT code's and VASP's mean charges of an element differed by 0.01 e in the median, and by about 0.3 e at most, in perchlorates, where our DFT code's match a calculation with all the electrons."}, "notes": ["A Bader charge is not an oxidation state: in a salt it's usually smaller, and in an alloy it also counts how the atoms share the space.", "Our own script averages the atoms' charges, and gives any maximum of the density on a bond between two like atoms of a non-metal or metalloid to those atoms.", "Electrons between the atoms, as in an electride, count as an atom's unless the density has a maximum there."], "structure": {"cell": {"a": 6.766}, "sites": [["Y", "4a", 0, 0, 0], ["Pd", "4c", 0.25, 0.25, 0.25], ["Zn", "4d", 0.75, 0.75, 0.75], ["In", "4b", 0.5, 0.5, 0.5]], "relaxed_in": "r²SCAN", "starting_structure": "a calculated one from the Alexandria database"}, "values": {"mean_charges_e": {"Y": 1.61, "Pd": -1.16, "Zn": -0.41, "In": -0.04}, "mean_basin_volumes_Å3": {"Y": 15.0, "Pd": 22.9, "Zn": 18.3, "In": 21.3}}, "ground_state": {"method": "r²SCAN", "program": "our DFT code", "energy_above_hull_meV_per_atom": 78, "magnetic_order": "none"}, "run_times": {"this_property": ["Our DFT code, r²SCAN single point with Bader charges (4 atoms, 14×14×14 k-mesh): 15 s on 4 vCPUs (AMD EPYC)."]}}